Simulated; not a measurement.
{"formula": "Ca2MgO2Br2", "space_group": "I4/mmm", "property": "relaxed structure and formation energy", "method": {"name": "r²SCAN+rVV10", "program": "dft", "known_error": "On layered crystals in our tests, it missed measured formation enthalpies by 0.08 eV per atom and volumes by 1.9% on average. Its competing phases and elements may have used any of our builds. Put on one zero, their energies agreed within 0.13 meV per atom in nine of ten, but about one magnetic run in fifty ended in another state."}, "notes": ["The hull is built from a list of measured and predicted phases of these elements, in the same method. Most of those were relaxed by a learned potential and then loosely by DFT, which in a few left the potential's cell as it was.", "Our list of phases has no other structure of this formula, so none was compared.", "The gap in r²SCAN+rVV10 is typically 20 to 30% too narrow, by our tests."], "structure": {"cell": {"a": 3.944, "c": 16.489}, "sites": [["Ca", "4e", 0, 0, 0.4099], ["Mg", "2a", 0, 0, 0], ["O", "4c", 0, 0.5, 0], ["Br", "4e", 0, 0, 0.1716]], "relaxed_in": "r²SCAN+rVV10", "before_relaxation": {"source": "a calculated one from the Alexandria database", "space_group": "I4/mmm", "cell": {"a": 3.983, "c": 18.161}, "sites": [["Ca", "4e", 0, 0, 0.4171], ["Mg", "2a", 0, 0, 0], ["O", "4c", 0, 0.5, 0], ["Br", "4e", 0, 0, 0.1597]]}}, "values": {"formation_energy_eV_per_atom": -2.73, "energy_above_hull_meV_per_atom": 64, "cohesive_energy_eV_per_atom": 4.86, "band_gap_eV": 4.52, "gap_is_direct": false, "least_direct_gap_eV": 4.82, "density_g_per_cm3": 3.84, "volume_Å3_per_atom": 18.32, "magnetic_order": "none", "dimensions_of_bonding": 2, "is_polar": false, "nearest_neighbours_Å": {"Mg–O": 1.97, "Ca–O": 2.47, "Mg–Br": 2.83}, "neighbours": {"Ca": "4 O at 2.47 Å, 1 Ca at 2.97 Å and 4 Br at 3.10 Å", "Mg": "4 O at 1.97 Å and 2 Br at 2.83 Å [MgO₄Br₂ octahedron]", "O": "2 Mg at 1.97 Å (180° apart) and 4 Ca at 2.47 Å", "Br": "1 Mg at 2.83 Å and 4 Ca at 3.10 Å"}, "shortest_distances_of_other_pairs_Å": {"Ca–Mg": 3.16, "Mg–Mg": 3.94}, "lowest_mixture_of_other_formulas": [{"formula": "Ca4OBr6", "space_group": "P6_3mc", "share_of_atoms": 0.524, "formation_energy_eV_per_atom": -2.491, "structure_is_by_analogy": true}, {"formula": "MgO", "space_group": "Fm-3m", "share_of_atoms": 0.286, "formation_energy_eV_per_atom": -3.026, "structure_is_from": "the Materials Project"}, {"formula": "CaO", "space_group": "Fm-3m", "share_of_atoms": 0.191, "formation_energy_eV_per_atom": -3.28, "structure_is_from": "the Materials Project"}], "energy_above_that_mixture_meV_per_atom": 64}, "notes_on_the_results": {"notes": ["DFT reaches this structure both by itself and after a learned potential has taken the relaxation's first steps. No distortion of lower symmetry was looked for, except any that an order of spins or orbitals brings, so the crystal may be unstable against one.", "Through its 4 O and 4 Br, Ca shares faces with 5 Ca and 4 Mg, and corners with 8 Ca. Through its 4 O and 2 Br, Mg shares faces with 8 Ca, and corners with 4 Mg (Mg–O–Mg 180°).", "The strongest bonds, judged by their lengths, form layers, and the shortest contact between those is Br–Br at 3.80 Å.", "The formation energy is relative to fcc Ca, hcp Mg, O₂ molecules and solid Br₂.", "No moments survive from a start with parallel spins.", "The band gap is indirect, from the zone-boundary point k = (0.5, 0.5, 0.5) to the zone-boundary point k = (0, 0, 1). The least direct gap lies at the zone-boundary point k = (0, 0, 1). Here k is in the reciprocal axes of the conventional cell."]}, "run_times": {"relaxation_and_ground_state": ["The learned potential PET-MAD, first guess at the structure, which DFT may not use (7 atoms): 14 s on 4 vCPUs (Intel Xeon).", "r²SCAN+rVV10 single point, 2 runs (7 atoms, 64 k-points, spin-polarised): 9 to 10 s each on 4 vCPUs (Intel Xeon).", "r²SCAN+rVV10 relaxation, 3 runs (7 atoms): from 7 s (75 k-points, 4 steps) to 10 s (75 k-points, 6 steps) on 4 vCPUs (Intel Xeon), summing to 26 s.", "r²SCAN+rVV10 relaxation (7 atoms, 400 k-points, 2 steps): 4 s on 16 vCPUs (AMD EPYC).", "r²SCAN+rVV10 single point with band energies, 2 runs (7 atoms, 64 k-points): 6 s (bands at 8 k-points) and 9 s (bands at 60 k-points) on 4 vCPUs (Intel Xeon).", "Together these used 6.0 vCPU-minutes."]}}